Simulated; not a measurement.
{"formula": "RbTlCdBr6", "space_group": "P312", "property": "electric field gradients and quadrupole couplings", "method": {"name": "r²SCAN+rVV10", "program": "dft", "known_error": "In our tests on 74 crystals, 83 quadrupole couplings of various elements lay typically 10% from the measured ones, and within 25% four times in five, though small ones can be far off."}, "notes": ["The gradients are for atoms at rest. Vzz is the tensor's principal value of largest size. A coupling is the size of eQVzz/h, for the isotope's tabulated quadrupole moment Q (Stone, IAEA, INDC(NDS)-0833, 2021).", "Spin–orbit coupling is left out, which can move the gradients at and beside Tl. In our tests it moved some heavy elements' by next to nothing, and Bi's in Bi₂Se₃ by over half.", "We haven't compared a gradient at Tl with measurement, so the known error doesn't cover it.", "The remaining notes are on the crystal's structure and ground state.", "The gap of a halide in r²SCAN+rVV10 is typically 25 to 35% too narrow, by our tests.", "With spin–orbit coupling a gap in r²SCAN+rVV10 is usually too narrow, so it needn't be nearer the real one than the gap without."], "caution": "Some of these results are doubtful; see the notes after them.", "structure": {"cell": {"a": 7.13, "c": 7.357}, "sites": [["Rb", "1a", 0, 0, 0], ["Tl", "1d", "1/3", "2/3", 0.5], ["Cd", "1f", "2/3", "1/3", 0.5], ["Br", "6l", 0.0007, 0.3728, 0.2808]], "relaxed_in": "r²SCAN+rVV10", "starting_structure": "a calculated one from the Alexandria database"}, "values": {"sites": {"Rb": {"Vzz_1e21_V_per_m2": -1.64, "asymmetry": 0.0, "isotope": "87Rb", "quadrupole_coupling_size_MHz": 5.3, "highest_NQR_line_MHz": 2.65}, "Tl": {"Vzz_1e21_V_per_m2": -0.85, "asymmetry": 0.0}, "Cd": {"Vzz_1e21_V_per_m2": -0.104, "asymmetry": 0.0}, "Br": {"Vzz_1e21_V_per_m2": 23.4, "asymmetry": 0.99, "isotope": "79Br", "quadrupole_coupling_size_MHz": 174, "highest_NQR_line_MHz": 101}}}, "ground_state": {"method": "r²SCAN+rVV10", "program": "dft", "energy_above_hull_meV_per_atom": 31, "magnetic_order": "none"}, "notes_on_the_results": {"notes": ["By Löwdin's projections, Br's p orbital along the axis of Vzz holds 1.67 electrons, and the two across it 1.91 each on average. These counts move charge from anions to cations, so they compare only between sites with like neighbours, and to about 0.03 electron. In our tests such counts followed large changes of a gradient, but not always those of about 10%.", "Where the asymmetry is near 1, Vzz's sign and axis say little."]}, "run_times": {"this_property": ["r²SCAN+rVV10 single point with electric field gradients (9 atoms, 150 k-points): 22 s on 4 vCPUs (Intel Xeon).", "r²SCAN+rVV10 single point (9 atoms, 150 k-points): 31 s on 4 vCPUs (Intel Xeon).", "Together these used 3.5 vCPU-minutes."]}}